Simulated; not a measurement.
{"formula": "BaZn2Ti2O7", "space_group": "Imm2", "property": "phonon spectrum", "method": {"name": "harmonic phonons by finite displacements in r²SCAN", "program": "Our DFT code for the forces and phonopy 4.13 for the interpolation, with our own scripts for the force constants and sums", "known_error": "In our tests of r²SCAN, 11 of 136 crystals with a measured structure had an imaginary mode, and in 7 crystals whose lowest mode was at 20i to 73i cm⁻¹, VASP's lay within 9 cm⁻¹ of it."}, "notes": ["The force constants are from frozen waves at 5 distinct wavevectors, on a superlattice that is at least 7 Å across. One further wave was calculated apart, and the interpolation doesn't use it.", "The LO–TO splitting is from Born charges and ε∞ found by perturbation theory in our DFT code with r²SCAN.", "The optical frequencies at Γ are without the shift of the longitudinal modes.", "The dispersion's lines are in the reciprocal axes of the conventional cell, and run from Γ up to the wave that doubles the primitive cell. A point with * is interpolated, which is least sure for the lowest branches, and can make a real mode imaginary. At ζ = 0 the longitudinal modes have their shift for that direction. On a superlattice under 10 Å across, a low mode with * can be off by half or more, as one was in our test of HfVGe. Here the interpolation may well make the lowest modes too soft.", "Wavevectors q are in the reciprocal axes of the conventional cell. After ≡ comes the shortest equivalent one.", "The remaining notes are on the crystal's structure and ground state.", "The gap in r²SCAN is typically 20 to 30% too narrow, by our tests."], "caution": "Some of these results are doubtful; see the notes after them.", "structure": {"cell": {"a": 3.765, "b": 16.279, "c": 4.946}, "sites": [["Ba", "2a", 0, 0, 0], ["Zn", "4d", 0, 0.2658, 0.4761], ["Ti", "4d", 0, 0.3856, 0.9916], ["O", "2b", 0, 0.5, 0.8976], ["O", "4d", 0, 0.1189, 0.4083], ["O", "4d", 0, 0.2683, 0.8793], ["O", "4d", 0, 0.3842, 0.352]], "relaxed_in": "r²SCAN", "starting_structure": "a calculated one from the Alexandria database"}, "values": {"has_imaginary_modes": null, "highest_frequency_cm-1": 815, "optical_frequencies_at_gamma_cm-1": [101, 107, 126, 127, 128, 148, 158, 161, 162, 167, 203, 232, 274, 285, 304, 304, 325, 330, 354, 375, 395, 410, 413, 431, 464, 469, 515, 544, 554, 577, 663, 719, 739], "highest_longitudinal_frequency_at_gamma_cm-1": 814, "frequencies_at_zone_boundary_cm-1": {"q = (1/2, 0, 1/2)": [10, 77, 79, 95, 112, 116, 124, 154, 167, 174, 176, 199, 212, 215, 261, 272, 287, 344, 353, 365, 381, 391, 400, 417, 437, 445, 455, 482, 488, 500, 554, 554, 682, 700, 790, 808], "q = (1/2, 1/2, 0)": [43, 69, 91, 93, 125, 136, 156, 159, 183, 185, 203, 218, 220, 261, 262, 265, 287, 328, 334, 368, 378, 401, 406, 413, 435, 448, 456, 467, 493, 510, 566, 567, 673, 684, 770, 798], "q = (0, 0, 1) ≡ (0, 1, 0)": [62, 66, 69, 85, 89, 120, 130, 133, 144, 148, 159, 166, 181, 206, 252, 282, 294, 300, 301, 309, 351, 371, 391, 392, 409, 435, 451, 465, 500, 534, 549, 560, 628, 697, 723, 779], "q = (0, 1/2, 1/2)": [63, 71, 97, 98, 103, 111, 116, 130, 148, 152, 158, 159, 174, 178, 223, 281, 282, 300, 304, 322, 338, 340, 385, 400, 414, 425, 442, 456, 488, 533, 543, 551, 572, 662, 790, 811]}, "dispersion_cm-1": {"(ζ, 0, 0)": {"ζ = 0": [0, 0, 0, 101, 111, 126, 127, 128, 148, 161, 162, 162, 167, 203, 232, 285, 304, 304, 325, 330, 354, 375, 390, 395, 410, 413, 464, 469, 513, 515, 554, 577, 663, 719, 739, 760], "ζ = 1/2*": [29, 74, 93, 97, 118, 139, 150, 168, 180, 192, 196, 216, 224, 259, 264, 265, 284, 329, 334, 371, 379, 394, 411, 412, 436, 448, 457, 466, 494, 510, 565, 568, 673, 684, 770, 799], "ζ = 1": [62, 66, 69, 85, 89, 120, 130, 133, 144, 148, 159, 166, 181, 206, 252, 282, 294, 300, 301, 309, 351, 371, 391, 392, 409, 435, 451, 465, 500, 534, 549, 560, 628, 697, 723, 779]}, "(0, ζ, 0)": {"ζ = 0": [0, 0, 0, 101, 107, 126, 128, 129, 148, 158, 161, 162, 203, 220, 232, 274, 285, 304, 304, 330, 350, 366, 375, 410, 413, 431, 456, 464, 475, 544, 554, 577, 609, 700, 719, 783], "ζ = 1/2*": [34, 41, 57, 91, 99, 120, 130, 136, 147, 152, 161, 165, 192, 207, 246, 278, 289, 302, 303, 318, 355, 364, 384, 399, 412, 443, 443, 465, 489, 539, 558, 562, 621, 698, 721, 781], "ζ = 1": [62, 66, 69, 85, 89, 120, 130, 133, 144, 148, 159, 166, 181, 206, 252, 282, 294, 300, 301, 309, 351, 371, 391, 392, 409, 435, 451, 465, 500, 534, 549, 560, 628, 697, 723, 779]}, "(0, 0, ζ)": {"ζ = 0": [0, 0, 0, 101, 107, 126, 127, 130, 148, 158, 161, 167, 190, 203, 240, 274, 285, 304, 304, 325, 333, 354, 385, 395, 410, 423, 431, 469, 500, 515, 544, 554, 594, 663, 739, 814], "ζ = 1/2*": [64, 71, 95, 101, 106, 107, 115, 130, 149, 150, 158, 159, 174, 179, 224, 281, 282, 301, 303, 320, 338, 339, 385, 400, 412, 436, 442, 446, 493, 527, 543, 551, 576, 661, 791, 810], "ζ = 1": [62, 66, 69, 85, 89, 120, 130, 133, 144, 148, 159, 166, 181, 206, 252, 282, 294, 300, 301, 309, 351, 371, 391, 392, 409, 435, 451, 465, 500, 534, 549, 560, 628, 697, 723, 779]}}, "density_of_states": {"bin_width_cm-1": 50, "percent_of_modes": [2, 8, 11, 10, 7, 6, 9, 9, 8, 8, 5, 3, 1, 4, 0, 4, 1], "percent_imaginary": 0.5}, "mean_frequency_cm-1": null, "zero_point_energy_meV_per_atom": null, "vibrational_entropy_J_per_K_mol_atoms": null, "isochoric_heat_capacity_J_per_K_mol_atoms": null}, "ground_state": {"method": "r²SCAN", "program": "our DFT code", "energy_above_hull_meV_per_atom": 59, "magnetic_order": "none"}, "notes_on_the_results": {"notes": ["It isn't settled whether any mode is imaginary. Although no mode is imaginary at the wavevectors that were calculated, the interpolation makes 0.5% of the modes between them imaginary, down to 36i cm⁻¹. Calculated directly at q = (1/6, 1/6, 1/3), where it gave 31i, the lowest mode is 53 cm⁻¹. At its other dips, calculated directly, the lowest mode is 41 cm⁻¹ at q = (0, 1, 1/4).", "The zone's boundary is listed only where a wave doubles the cell. The softest mode there has 51% of its kinetic energy on O and 38% on Zn. O moves furthest.", "The sums over the modes don't count as values, since they need every mode to be real, which is in doubt. With every imaginary mode, which is 0.5% of all, taken as a real one of the same size, the sums over the zone give a mean frequency of 335 cm⁻¹, a zero-point energy of 62.3 meV per atom, and at 298 K an entropy of 21.8 and a heat capacity of 19.6 J/(K·mol of atoms)."]}, "run_times": {"this_property": ["Our DFT code, r²SCAN single point, 27 runs (12 atoms): from 16 s (120 k-points) to 36 s (108 k-points) on 4 vCPUs (Intel Xeon), summing to 12 min.", "Our DFT code, r²SCAN single point, 121 runs: from 6 s (24 atoms, 60 k-points) to 2.0 min (96 atoms, 20 k-points) on 16 vCPUs, summing to 58 min.", "Our DFT code, r²SCAN DFPT permittivity and Born charges with their ground state (12 atoms, 64 k-points, further k-points of its own for the field's response): 12 s on 16 vCPUs (Intel Xeon).", "phonopy, phonon spectrum and thermal properties from given force constants (12 atoms): 7 s on 4 vCPUs (AMD EPYC).", "phonopy, phonon density of states from given force constants (12 atoms): 4 s on 4 vCPUs (AMD EPYC).", "phonopy, phonon dispersion from given force constants (12 atoms): 2 s on 4 vCPUs (AMD EPYC).", "Together these used 16 vCPU-hours."]}}